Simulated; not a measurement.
{"material": "amorphous SiO₂/largely crystalline HfO₂ with an oxide layer of 75% Tc and 25% Na", "family": "dipole layers between amorphous silica and largely crystalline hafnia", "design": {"dopant": "Na", "codopant": "Tc", "share": 75}, "added_cations_1e14_per_cm2": {"Na": 1.81, "Tc": 5.44}, "method": "Learned potentials made this structure. NEP89 quenched the two films, and PET-MAD relaxed them, and then, with every mass set to 25 u, melted the middle of the stack at 5000 K, held it at 3200 K for 4.5 ps, cooled it to 1400 K in 9 ps and then to 100 K, and relaxed it. r²SCAN at 500 eV (PAW, Γ point, dipole correction) then relaxed it for up to 12 steps, towards 0.12 eV/Å. Atoms tagged 0 stayed where the potentials put them, and those tagged 2 moved as one body. The undoped stacks' and crystalline oxides' values were calculated beforehand in the DFT code, with the same PAW files. A threshold shift is the vacuum step of a blank, which is the same stack with a layer of HfO₂, less this stack's. In trials with Tc alone, no chain of bonds joined the silica to the hafnia in 8 of 11 cells. The shift of such a cell is that of two separate faces with the oxide between them, and not of a bonded gate stack.", "check_against_measurements": "This method missed its check: for six elements, differences between mean shifts were 0.32 V off, where 0.25 was allowed and predicting no change gives 0.44. That supports a large change's direction, and not its size. The other quantities are unchecked. No measured shift was compared for Na. No measured shift was compared for Tc.", "limits": "There is no silicon channel, gate metal or fixed charge, and the layer was put at the interface by hand. The potentials have no explicit long-range electrostatics. PET-MAD's energies favour large dipoles more than r²SCAN's do, so it probably exaggerates differences between layers. The slab's free faces can set its gap. The melt's height is fixed by an assumed volume for each oxide, which the added thickness mostly repeats.", "note": "This is one small glass. Its step scatters from glass to glass by 0.6 to 1.2 V, depending on the layer, so only the mean of many is a prediction. A state's shares are as the DFT code divides it among the atoms, and another division would give other shares.", "zero_of_the_shifts": "The blank only adds HfO₂ to HfO₂, which should shift nothing, yet its vacuum step lies 0.26 ± 0.05 V from that of the stack with no layer, for an unknown cause. So the zero of these shifts is unsure by about that much, and those from the blank were mostly more negative than the measured ones.", "r2SCAN": {"vacuum_step_hafnia_less_silica_eV": 0.435, "slab_gap_eV": 0.701, "highest_filled_state_shares": {"Si": 0.0, "O": 0.95, "Hf": 0.05, "Tc": 0.0, "Na": 0.0}, "lowest_empty_state_shares": {"Si": 0.0, "O": 0.51, "Hf": 0.0, "Tc": 0.48, "Na": 0.0}, "threshold_shift_V": -2.051, "largest_force_left_eV_per_angstrom": 0.422, "dopants": {"Na": {"effective_coordination_number": 3.44, "oxygen_bond_angstrom": 2.34, "share_of_its_oxygens_on_Si": 0.43, "share_of_its_oxygens_on_Hf": 0.0}, "Tc": {"effective_coordination_number": 3.86, "oxygen_bond_angstrom": 1.711, "share_of_its_oxygens_on_Si": 0.04, "share_of_its_oxygens_on_Hf": 0.26}}, "Si_O_Si_bridges": 47, "oxygens_on_one_Si": 2, "O_O_bonds": 0}, "structure_from_the_learned_potentials": {"cell_angstrom": [10.5, 10.5, 31.0], "elements": "Si O Si O O O O O O Si O O O O Si Si O Si O Si O O O O Si O Si Si O O Si O O Si Si Si O O O Si O Si O O O Si Si Si Si O O O O O O O O O O O Si Si O O Si O O Si O O O O Hf O O O O O O O O O O O Hf Hf Hf O Hf O O O O O Hf Hf O O Hf O Hf O O O Hf O O O O Hf Hf O O Hf O O O O Hf Hf O O Hf Hf O O Hf O O Hf O O O Hf Hf O O O Hf O Hf O Hf O O O Tc O O O O O Na O O O O O Na O O Tc O Tc O O Tc O O O O Tc Tc O", "tags": "111010101100101011100001100001100000100110101101111001101110001000011100111121222112111212221112212122221211222122212111211211122111122112212222111111111111111111111111111111", "positions_angstrom": [[5.319, 9.396, 11.33], [10.26, 0.792, 9.996], [2.514, 8.978, 11.305], [9.895, 1.526, 6.017], [6.13, 2.671, 12.072], [2.95, 8.216, 5.295], [3.956, 8.872, 12.067], [3.954, 6.67, 8.72], [8.538, 1.696, 11.737], [8.999, 0.373, 10.903], [7.539, 0.433, 5.248], [5.524, 9.154, 5.22], [1.517, 7.686, 11.551], [8.316, 4.594, 7.66], [8.033, 8.587, 12.519], [4.426, 3.384, 8.543], [3.57, 1.89, 12.318], [7.246, 4.387, 8.828], [1.754, 2.23, 10.456], [0.412, 2.685, 6.56], [1.203, 8.597, 7.206], [1.874, 0.763, 8.184], [1.94, 2.366, 6.144], [7.506, 5.656, 9.818], [8.433, 5.772, 11.139], [10.326, 4.081, 5.995], [7.068, 9.426, 5.69], [8.041, 10.284, 8.29], [0.317, 2.795, 8.189], [5.44, 8.547, 9.933], [2.0, 1.526, 11.947], [9.375, 7.399, 7.24], [2.1, 6.208, 6.789], [9.219, 7.242, 5.623], [4.06, 9.236, 5.949], [2.875, 1.327, 6.994], [1.098, 2.047, 13.114], [3.12, 4.274, 8.214], [8.546, 5.795, 5.298], [7.57, 2.954, 11.403], [6.56, 9.209, 12.348], [1.636, 7.568, 6.016], [7.975, 7.123, 11.853], [5.764, 4.244, 8.189], [7.501, 3.096, 9.792], [4.842, 1.976, 11.345], [8.265, 1.59, 6.125], [4.167, 8.258, 8.956], [0.66, 6.91, 10.392], [4.528, 2.921, 10.077], [7.829, 10.324, 9.879], [0.289, 7.352, 5.09], [3.415, 0.221, 5.95], [10.044, 5.864, 10.939], [2.867, 8.894, 9.709], [9.588, 9.929, 7.954], [8.224, 4.352, 11.977], [5.213, 0.46, 10.911], [9.151, 9.623, 11.934], [7.849, 1.303, 7.704], [10.303, 8.498, 8.004], [2.657, 5.803, 8.264], [1.543, 6.004, 9.405], [7.112, 9.356, 7.322], [8.732, 4.411, 6.116], [4.313, 8.902, 7.501], [8.168, 8.371, 5.089], [0.914, 1.641, 9.203], [1.864, 10.389, 11.706], [10.411, 8.071, 9.55], [4.19, 2.051, 7.64], [7.878, 3.098, 5.624], [4.254, 10.013, 20.518], [9.072, 6.14, 16.099], [2.528, 0.896, 20.264], [2.331, 5.172, 16.013], [0.719, 4.31, 25.91], [7.61, 4.769, 18.292], [4.221, 4.311, 25.91], [0.72, 9.56, 25.911], [9.472, 1.901, 23.901], [4.22, 8.535, 21.997], [9.055, 8.812, 16.541], [7.721, 9.559, 25.91], [9.438, 7.262, 21.821], [7.701, 4.71, 20.55], [5.956, 7.418, 21.735], [4.222, 9.559, 25.911], [4.228, 4.783, 20.55], [5.972, 9.877, 24.091], [5.969, 1.904, 23.901], [9.472, 9.876, 24.09], [0.702, 3.279, 22.009], [3.896, 4.856, 18.314], [0.932, 10.193, 20.491], [2.47, 8.409, 25.482], [4.218, 7.119, 25.848], [0.642, 7.782, 15.245], [9.472, 3.16, 25.483], [7.693, 0.756, 22.253], [4.221, 5.744, 24.38], [7.723, 4.31, 25.911], [7.723, 7.118, 25.851], [4.222, 1.87, 25.858], [7.593, 10.086, 20.586], [2.471, 4.628, 24.092], [0.493, 8.535, 21.608], [3.581, 10.311, 15.624], [9.472, 4.624, 24.088], [5.971, 3.159, 25.484], [9.472, 8.408, 25.482], [6.01, 0.839, 20.285], [0.721, 7.118, 25.855], [4.222, 0.497, 24.385], [2.465, 7.155, 23.897], [9.873, 0.849, 15.502], [0.722, 1.869, 25.857], [4.234, 0.778, 22.212], [9.47, 2.129, 21.746], [2.45, 7.438, 21.721], [2.473, 1.907, 23.903], [5.975, 6.054, 20.29], [2.511, 2.227, 21.791], [2.471, 3.161, 25.486], [2.489, 3.591, 20.26], [0.785, 0.769, 22.229], [0.709, 4.717, 20.537], [5.972, 4.627, 24.093], [5.972, 7.152, 23.899], [5.949, 2.205, 21.775], [7.832, 8.538, 21.888], [0.695, 6.013, 22.246], [4.235, 3.34, 22.055], [7.722, 0.494, 24.384], [0.721, 5.746, 24.381], [9.448, 6.009, 20.287], [4.218, 6.032, 22.217], [7.721, 1.868, 25.853], [0.723, 0.496, 24.384], [7.702, 5.975, 22.238], [7.723, 5.743, 24.382], [9.474, 7.152, 23.899], [5.971, 8.409, 25.481], [2.472, 9.88, 24.094], [0.492, 9.937, 18.343], [6.31, 5.385, 15.88], [9.672, 7.089, 14.835], [5.951, 3.585, 20.233], [5.695, 8.66, 16.398], [9.452, 3.505, 20.21], [8.754, 8.641, 19.363], [2.514, 8.886, 20.24], [10.378, 3.803, 12.922], [7.169, 0.585, 15.013], [2.551, 2.698, 17.05], [5.966, 8.847, 20.237], [3.103, 7.934, 16.985], [2.437, 6.064, 20.328], [2.158, 1.48, 15.047], [8.059, 0.759, 17.629], [8.201, 3.129, 15.909], [9.874, 8.635, 18.021], [4.261, 10.081, 18.378], [2.449, 4.346, 17.472], [0.961, 4.625, 18.342], [5.735, 3.068, 17.172], [6.953, 4.16, 16.821], [9.471, 0.557, 20.367], [0.236, 7.211, 18.063], [7.73, 3.267, 22.017], [8.463, 8.276, 14.065], [4.165, 9.239, 16.833], [8.324, 1.261, 16.027], [10.032, 5.965, 13.619]]}, "structure_after_r2SCAN": {"cell_angstrom": [10.5, 10.5, 31.0], "elements": "Si O Si O O O O O O Si O O O O Si Si O Si O Si O O O O Si O Si Si O O Si O O Si Si Si O O O Si O Si O O O Si Si Si Si O O O O O O O O O O O Si Si O O Si O O Si O O O O Hf O O O O O O O O O O O Hf Hf Hf O Hf O O O O O Hf Hf O O Hf O Hf O O O Hf O O O O Hf Hf O O Hf O O O O Hf Hf O O Hf Hf O O Hf O O Hf O O O Hf Hf O O O Hf O Hf O Hf O O O Tc O O O O O Na O O O O O Na O O Tc O Tc O O Tc O O O O Tc Tc O", "tags": "111010101100101011100001100001100000100110101101111001101110001000011100111121222112111212221112212122221211222122212111211211122111122112212222111111111111111111111111111111", "positions_angstrom": [[5.304, 9.435, 11.303], [10.258, 0.784, 9.986], [2.507, 9.018, 11.308], [9.895, 1.526, 6.017], [6.124, 2.693, 12.062], [2.95, 8.216, 5.295], [3.953, 8.907, 12.054], [3.954, 6.67, 8.72], [8.522, 1.685, 11.724], [8.998, 0.371, 10.896], [7.539, 0.433, 5.248], [5.524, 9.154, 5.22], [1.526, 7.715, 11.551], [8.316, 4.594, 7.66], [8.01, 8.615, 12.512], [4.426, 3.384, 8.543], [3.552, 1.932, 12.312], [7.249, 4.402, 8.837], [1.74, 2.239, 10.465], [0.412, 2.685, 6.56], [1.203, 8.597, 7.206], [1.874, 0.763, 8.184], [1.94, 2.366, 6.144], [7.538, 5.673, 9.827], [8.438, 5.783, 11.172], [10.326, 4.081, 5.995], [7.068, 9.426, 5.69], [8.041, 10.284, 8.29], [0.317, 2.795, 8.189], [5.43, 8.565, 9.92], [1.979, 1.564, 11.981], [9.375, 7.399, 7.24], [2.1, 6.208, 6.789], [9.219, 7.242, 5.623], [4.06, 9.236, 5.949], [2.875, 1.327, 6.994], [1.044, 2.117, 13.107], [3.12, 4.274, 8.214], [8.546, 5.795, 5.298], [7.576, 2.958, 11.411], [6.553, 9.248, 12.297], [1.636, 7.568, 6.016], [7.963, 7.119, 11.908], [5.764, 4.244, 8.189], [7.507, 3.116, 9.799], [4.826, 2.005, 11.347], [8.265, 1.59, 6.125], [4.155, 8.263, 8.956], [0.67, 6.925, 10.406], [4.517, 2.952, 10.08], [7.822, 10.327, 9.874], [0.289, 7.352, 5.09], [3.415, 0.221, 5.95], [10.062, 5.902, 11.028], [2.86, 8.911, 9.708], [9.588, 9.929, 7.954], [8.237, 4.356, 11.989], [5.183, 0.494, 10.879], [9.155, 9.607, 11.908], [7.849, 1.303, 7.704], [10.303, 8.498, 8.004], [2.657, 5.803, 8.264], [1.539, 6.008, 9.41], [7.112, 9.356, 7.322], [8.732, 4.411, 6.116], [4.313, 8.902, 7.501], [8.168, 8.371, 5.089], [0.915, 1.643, 9.21], [1.854, 10.423, 11.717], [10.404, 8.06, 9.547], [4.19, 2.051, 7.64], [7.878, 3.098, 5.624], [3.264, 10.513, 20.912], [8.427, 6.55, 16.337], [1.546, 1.398, 20.646], [1.405, 5.379, 16.323], [-0.259, 4.824, 26.284], [6.698, 5.353, 18.622], [3.243, 4.825, 26.284], [-0.258, 10.074, 26.285], [8.494, 2.415, 24.275], [3.238, 9.038, 22.378], [8.517, 9.422, 16.559], [6.743, 10.073, 26.284], [8.481, 7.73, 22.214], [6.726, 5.204, 20.958], [4.979, 7.919, 22.096], [3.244, 10.073, 26.284], [3.252, 5.28, 20.917], [4.994, 10.391, 24.465], [4.991, 2.418, 24.275], [8.494, 10.39, 24.464], [-0.287, 3.785, 22.368], [2.923, 5.24, 18.663], [-0.047, 10.695, 20.866], [1.492, 8.923, 25.855], [3.24, 7.633, 26.222], [0.227, 7.969, 15.707], [8.494, 3.674, 25.857], [6.71, 1.252, 22.602], [3.243, 6.258, 24.754], [6.745, 4.824, 26.285], [6.745, 7.632, 26.225], [3.244, 2.384, 26.232], [6.606, 10.59, 20.906], [1.493, 5.142, 24.466], [-0.513, 9.026, 21.929], [2.714, 10.512, 15.962], [8.494, 5.138, 24.462], [4.993, 3.673, 25.858], [8.494, 8.922, 25.856], [5.035, 1.347, 20.627], [-0.257, 7.632, 26.229], [3.244, 1.011, 24.759], [1.487, 7.669, 24.271], [9.56, 2.06, 15.873], [-0.256, 2.383, 26.23], [3.266, 1.291, 22.583], [8.487, 2.616, 22.116], [1.476, 7.928, 22.081], [1.495, 2.421, 24.277], [5.0, 6.553, 20.652], [1.53, 2.731, 22.163], [1.493, 3.675, 25.859], [1.502, 4.083, 20.62], [-0.202, 1.271, 22.595], [-0.269, 5.212, 20.902], [4.994, 5.141, 24.467], [4.994, 7.666, 24.273], [4.978, 2.698, 22.141], [6.91, 9.016, 22.128], [-0.262, 6.507, 22.605], [3.262, 3.849, 22.404], [6.744, 1.008, 24.757], [-0.257, 6.26, 24.755], [8.464, 6.513, 20.649], [3.236, 6.543, 22.57], [6.743, 2.382, 26.227], [-0.255, 1.01, 24.758], [6.721, 6.481, 22.615], [6.745, 6.257, 24.755], [8.496, 7.666, 24.273], [4.993, 8.923, 25.855], [1.494, 10.394, 24.468], [-0.467, 10.503, 18.718], [5.492, 6.159, 16.24], [9.338, 7.258, 15.112], [4.999, 4.081, 20.589], [5.165, 9.563, 16.933], [8.461, 3.991, 20.571], [7.517, 9.422, 19.251], [1.538, 9.387, 20.617], [10.517, 4.054, 12.986], [7.106, 1.351, 14.857], [1.572, 2.998, 17.555], [4.961, 9.349, 20.612], [2.834, 8.146, 17.431], [1.463, 6.562, 20.674], [1.382, 1.701, 15.398], [7.455, 1.443, 17.584], [7.385, 3.922, 16.107], [8.906, 9.271, 18.21], [3.264, 10.611, 18.74], [1.485, 4.673, 17.859], [-0.006, 5.072, 18.677], [4.869, 3.75, 17.335], [6.091, 4.862, 17.107], [8.491, 1.046, 20.716], [-0.858, 7.798, 18.473], [6.756, 3.774, 22.409], [8.339, 8.424, 14.093], [3.5, 9.694, 17.264], [7.886, 2.132, 16.117], [9.802, 6.021, 14.04]]}, "run_times": ["melt and quench of 2 cells with the learned potential PET-MAD, 64 runs (174 atoms): 2,402 to 5,936 s each on 4 vCPUs (AMD EPYC, Intel Xeon).", "r²SCAN relaxation, 128 runs (174 atoms): 200 to 1,229 s each on 16 vCPUs (AMD EPYC, Intel Xeon).", "HSE06 single point, 3 runs (174 atoms): 1,116 to 1,695 s each on 16 vCPUs (Intel Xeon)."]}